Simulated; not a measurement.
{"formula": "Pb4FeSb6S14", "space_group": "P2_1/c", "property": "the electronic and static permittivities, Born charges and optical vibrations at Γ", "method": {"name": "the dielectric response, starting from the crystal as relaxed in r²SCAN+D3", "program": "our DFT code", "run_in": "r²SCAN+D3, with PBEsol+U's ε∞", "by_quantity": ["birefringence: PBEsol+U, on the structure from r²SCAN+D3, of the electrons alone, at long wavelengths; in size", "electronic permittivity: PBEsol+U, on the structure from r²SCAN+D3", "refractive index: PBEsol+U, on the structure from r²SCAN+D3, of the electrons alone, at long wavelengths"], "in_general": "Perturbation theory gives the electronic permittivity and, except in most magnets, the Born charges. Where it can't take the ground state's functional, another stands in. Harmonic vibrations give the ions' part. Against measurements, r²SCAN's electronic permittivity was typically 5% off (HSE06's 2%), at worst 31% high or 66% low, and the top frequency 3%. Across 120 crystals, r²SCAN's static permittivity was typically 4% off below 20, and 21% above. Our DFT code gives the electrons' response and force constants. A repeat uses VASP. Our own scripts take slopes where runs give only forces or Berry phases, impose symmetry and sum rules, find the modes, and apply Gonze and Lee's formulas."}, "caution": "Some of these results are doubtful; see the notes after them.", "structure": {"cell": {"a": 4.044, "b": 19.154, "c": 15.604, "beta": 91.86}, "sites": [["Pb", "4e", 0.0347, 0.1389, 0.1779], ["Pb", "4e", 0.0618, 0.2418, 0.4211], ["Fe", "2a", 0, 0, 0], ["Sb", "4e", 0.3729, 0.6597, 0.8723], ["Sb", "4e", 0.3708, 0.5514, 0.1037], ["Sb", "4e", 0.3994, 0.0608, 0.8175], ["S", "4e", 0.0136, 0.6038, 0.581], ["S", "4e", 0.0271, 0.006, 0.2845], ["S", "4e", 0.0497, 0.1034, 0.5015], ["S", "4e", 0.0905, 0.2025, 0.721], ["S", "4e", 0.4243, 0.7303, 0.4511], ["S", "4e", 0.4466, 0.6601, 0.1855], ["S", "4e", 0.4771, 0.5442, 0.4063]], "relaxed_in": "r²SCAN+D3", "starting_structure": "a measured one from the Crystallography Open Database"}, "values": {"electronic_permittivity": "12.77 (in PBEsol+U, on the structure from r²SCAN+D3)", "static_permittivity": 45.8, "refractive_index": "3.574 (in PBEsol+U, on the structure from r²SCAN+D3)", "birefringence": "0.443 (in PBEsol+U, on the structure from r²SCAN+D3)", "lowest_optical_vibration_at_Γ_in_cm⁻¹": "21 (in r²SCAN+D3)", "highest_vibration_at_Γ_without_the_longitudinal_shift_in_cm⁻¹": "341 (in r²SCAN+D3)", "highest_vibration_at_Γ_with_the_longitudinal_shift_in_cm⁻¹": 344}, "notes_on_the_results": {"notes": ["Our DFT code calculated the vibrations at Γ and the Born charges in r²SCAN+D3, from the forces and the Berry phases with atoms moved, for the relaxed crystal, in its magnetic order. Perturbation theory here doesn't take that functional with spin, so the electronic permittivity is PBEsol+U's, on the same structure. HSE06 gave no electronic permittivity. One of its runs stopped before its end. So PBEsol stood in, with a U of 3.5 eV on Fe. In our tests PBEsol+U's value was 8 to 34% above HSE06's in seven magnets, so it doesn't compare well with another crystal's in HSE06.", "Electronic permittivity ε∞, with the ions held: 11.19 along b, and from 12.78 to 14.34 in the plane of a and c, with a mean of 12.77. Well below the gap and above the vibrations, the mean gives a refractive index of 3.574, and the birefringence is 0.443.", "Born charges in e, as means over directions, with their range over an element's sites: Pb +4.01 to +4.18, Fe +2.62, Sb +4.00 to +4.06, S −3.54 to −2.66.", "Static permittivity, with the ions free and the cell held: 39.8 along b, and from 46.0 to 51.7 in the plane of a and c, with a mean of 45.8. Of the 33.1 that the ions add to the mean, 4.15 comes from the vibration at 144 cm⁻¹ (kinetic energy 78% S and 16% Sb) and 2.78 from that at 33 cm⁻¹ (73% Pb and 13% Sb). The polar vibrations' mean frequency, weighted by what each adds and taken over inverse squares, is 61 cm⁻¹.", "Optical vibrations at Γ, without the longitudinal shift, run from 21 to 341 cm⁻¹, and number 147. The lowest one's kinetic energy is 44% Pb, 34% Sb and 18% S, and the highest one's 80% S and 15% Sb. With the field that a long polar wave brings, the highest frequency in any direction is 344 cm⁻¹.", "A comparison in PBEsol, with a U of 3.5 eV on Fe, without dispersion forces, on the crystal relaxed again, gave no result. The response to a field would need more k-points than we allow for this cell."], "on_the_method": {"caveats": ["Our DFT code calculated the vibrations at Γ and the Born charges in r²SCAN+D3, from the forces and the Berry phases with atoms moved, for the relaxed crystal, in its magnetic order. Perturbation theory here doesn't take that functional with spin, so the electronic permittivity is PBEsol+U's, on the same structure. HSE06 gave no electronic permittivity. One of its runs stopped before its end. So PBEsol stood in, with a U of 3.5 eV on Fe. In our tests PBEsol+U's value was 8 to 34% above HSE06's in seven magnets, so it doesn't compare well with another crystal's in HSE06.", "D3's coefficients change steeply with this crystal's size, which may have given it a false cell, energy, modulus or magnetic order."]}}, "run_times": {"this_calculation": ["Our DFT code, r²SCAN+D3 finite-difference Γ-point phonons with their ground state, with its SCF unconverged (50 atoms, 20 k-points, spin-polarised): 7.5 min on 16 vCPUs (AMD EPYC).", "Our DFT code, r²SCAN+D3 finite-difference Γ-point phonons with their ground state (50 atoms, 20 k-points, spin-polarised): 6.6 h on 16 vCPUs (AMD EPYC).", "Our DFT code, r²SCAN+D3 single point with Berry-phase polarisation, 71 runs (50 atoms, 54 k-points, spin-polarised): 31 min to 3.0 h each on 16 vCPUs, summing to 61 h.", "Our DFT code, r²SCAN+D3 single point with Berry-phase polarisation, 5 runs (50 atoms, 54 k-points, spin-polarised): 34 to 66 min each on 32 vCPUs, summing to 4.0 h.", "Our DFT code, r²SCAN+D3 single point with Berry-phase polarisation, with its SCF unconverged, 65 runs (50 atoms, 54 k-points, spin-polarised): 25 min to 2.1 h each on 16 vCPUs, summing to 52 h.", "Our DFT code, HSE06 single point (50 atoms, 8 k-points, spin-polarised): 9.7 min on 16 vCPUs (Intel Xeon).", "Our DFT code, HSE06 DFPT permittivity and Born charges with their ground state, unfinished (50 atoms, 8 k-points, spin-polarised): 20 h on 32 vCPUs (Intel Xeon).", "Our DFT code, PBEsol+U single point, 4 runs (50 atoms, spin-polarised): from 31 s (8 k-points) to 2.0 min (40 k-points) on 16 vCPUs, summing to 5.3 min.", "Our DFT code, PBEsol+U search for the lowest filling of the orbitals (50 atoms, 4 k-points, spin-polarised, light settings): 48 s on 16 vCPUs (AMD EPYC).", "Our DFT code, PBEsol+U single point with band energies, 4 runs (50 atoms, 40 k-points, spin-polarised): from 1.8 min to 2.2 min (both of those: bands at 43 k-points) on 16 vCPUs, summing to 8.2 min.", "Our DFT code, PBEsol+U DFPT permittivity and Born charges with their ground state, 3 runs (50 atoms, spin-polarised): from 28 min (20 k-points, 48-point k-mesh for the field's response in a reduced basis) to 2.7 h (80 k-points) on 32 vCPUs (AMD EPYC), summing to 5.0 h.", "Our DFT code, PBEsol+U relaxation (50 atoms, 8 k-points, spin-polarised, 10 steps): 1.9 min on 16 vCPUs (AMD EPYC).", "Our DFT code, PBEsol+U DFPT Γ-point phonons, permittivity and Born charges with their ground state (50 atoms, 20 k-points, 48-point k-mesh for the field's response in a reduced basis, spin-polarised): 5.4 h on 32 vCPUs (AMD EPYC).", "Together these used 3024 vCPU-hours."]}}